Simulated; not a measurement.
{"formula": "Y2ZnIn2", "space_group": "C2/m", "property": "magnetic moments under pressure", "method": {"name": "r²SCAN, from cells of slightly less and more volume with the shape and atoms relaxed, at 0 K", "program": "dft", "known_error": "In our tests of r²SCAN on three strongly magnetic metals, the net moment's fall with pressure was within 12% of the measured one in two of them, but three times too small in YFe₂, and in 29 crystals whose d ln m/d ln V was 1 or more, another meta-GGA found no magnetic order in half, and typically differed by a factor of two in the rest."}, "caution": "The crystal's structure or ground state is in some doubt; see the notes after the results.", "structure": {"cell": {"a": 11.104, "b": 4.582, "c": 10.906, "beta": 116.89}, "sites": [["Y", "4i", 0.0124, 0, 0.3307], ["Y", "4i", 0.1812, 0, 0.0994], ["Zn", "4i", 0.2786, 0, 0.6632], ["In", "4i", 0.3523, 0, 0.4353], ["In", "4i", 0.4748, 0, 0.1196]], "relaxed_in": "r²SCAN", "starting_structure": "a calculated one from the Alexandria database"}, "values": {"log_moment_slope_with_log_volume": 0.06, "hydrostatic_bulk_modulus_GPa": 67.3}, "ground_state": {"method": "r²SCAN", "program": "dft", "energy_above_hull_meV_per_atom": 33, "magnetic_order": "ferromagnetic"}, "notes_on_the_results": {"notes": ["With 2% less and more volume (steps of 0.02 in ln V), and the shape and atoms relaxed, in the same magnetic order, the pressure changes by +1.41 and −1.29 GPa, which is a bulk modulus of 67.3 GPa. Each 1% of volume changes a by 0.35%, b by 0.30% and c by 0.37%, and the angles too.", "The integral of the spin density's size, which is 0.14 μB per atom, changes by −0.16% when squeezed and by +0.06% when stretched, so d ln m/d ln V is 0.06. The net moment changes by +0.001 and −0.002 μB per formula unit.", "The remaining notes are on the crystal's structure and ground state.", "DFT often gives a metal weak moments that the real one lacks, so this one's may not be real."]}, "run_times": {"this_property": ["r²SCAN relaxation in a fixed cell, 7 runs (10 atoms, 450 k-points, spin-polarised): from 39 s (4 steps) to 2.5 min (3 steps) on 16 vCPUs, summing to 9.1 min."]}}